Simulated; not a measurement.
{"formula": "MoF4", "space_group": "P1", "property": "orbital make-up of the electronic states", "method": {"name": "r²SCAN+U+rVV10 (U = 2.7 eV on Mo), with Löwdin's projections of the states", "program": "our DFT code", "known_error": "In our tests on eleven compounds of Cr to Ni, VASP's U, which acts on other orbitals than our DFT code's, gave the d states 1 to 9 points more of the valence edge, in one made the lowest empty state another band's, and moved the d states' centre up by up to 0.4 eV and the anion's p down by up to 0.6 in the five where those were compared, while another choice of orbitals often changes a share by 10 to 60% of itself."}, "notes": ["Our DFT code projects the states on free atoms' orbitals, made orthogonal by Löwdin's method, and our own script averages over energy, so counts and shares are approximate.", "A shell's centre is the mean energy of the middle 80% of its filled states, over all its element's atoms, and its marks are the means around their 10% and 90% points. Its count includes its share of the bonds, so a formally empty shell has one too.", "What a shell has below the lowest energy that is counted, as in the 2s bands of N, O and F, is left out, so its count can be short.", "Energies are from the valence-band top, and states are counted down to −12 eV. A shell may have gaps between its marks, so its centre is a mean and needn't be a level. Weight in a distant band can pull a mark far out, and the centre too.", "The U lowers the filled states of the shell that it acts on and raises the empty ones, so these figures depend on its size.", "The shares of the highest filled and the lowest empty state are means over any states that are degenerate with them. Those within 0.3 eV can differ, since a flatter band nearby can outweigh that state.", "The rest of the states lies in shells that aren't named, such as most elements' outer s, or in no orbital, as between the atoms. Most metals' empty p shells aren't projected on, so their neighbours' counts and shares take in part of that weight.", "The remaining notes are on the crystal's structure and ground state.", "r²SCAN+U+rVV10 can choose the wrong magnetic order, or give one to a crystal that really has none."], "caution": "The crystal's structure or ground state is in some doubt; see the notes after the results.", "structure": {"cell": {"a": 4.915, "b": 5.225, "c": 5.574, "alpha": 117.47, "beta": 102.42, "gamma": 90.01}, "sites": [["Mo", "1a", 0, 0, 0], ["Mo", "1a", 0.4451, 0.5024, 0.0048], ["F", "1a", 0.1661, 0.6352, 0.7659], ["F", "1a", 0.1656, 0.136, 0.7656], ["F", "1a", 0.2741, 0.3773, 0.2508], ["F", "1a", 0.287, 0.8777, 0.251], ["F", "1a", 0.6153, 0.3559, 0.7105], ["F", "1a", 0.6915, 0.8492, 0.6977], ["F", "1a", 0.7554, 0.3244, 0.1664], ["F", "1a", 0.7676, 0.8293, 0.1669]], "relaxed_in": "r²SCAN+U+rVV10 (U = 2.7 eV on Mo)", "starting_structure": "a calculated one from the Materials Project"}, "values": {"filled_shells": {"Mo 4d": {"electrons_per_atom": 3.4, "centre_eV": -4.02, "lower_mark_eV": -6.9, "upper_mark_eV": -0.4}, "F 2p": {"electrons_per_atom": 5.5, "centre_eV": -4.44, "lower_mark_eV": -6.5, "upper_mark_eV": -2.8}}, "shares_within_0.3_eV_of_the_valence_band_top_percent": {"Mo 4d": 56, "F 2p": 41, "the rest": 3}, "shares_within_0.3_eV_of_the_conduction_band_bottom_percent": {"Mo 4d": 73, "F 2p": 20, "the rest": 7}, "shares_of_the_highest_filled_state_percent": {"Mo 4d": 55, "F 2p": 42, "the rest": 3}, "shares_of_the_lowest_empty_state_percent": {"Mo 4d": 73, "F 2p": 18, "the rest": 8}}, "ground_state": {"method": "r²SCAN+U+rVV10", "program": "our DFT code", "energy_above_hull_meV_per_atom": 22, "magnetic_order": "antiferromagnetic"}, "notes_on_the_results": {"notes": ["The remaining notes are on the crystal's structure and ground state.", "The crystal's relaxation moved far from the starting structure.", "The crystal's structure is within 0.1 Å of space group Cm.", "Another structure of this formula, one built by analogy with a form of CrF₄, in space group C2/c, lies 8 meV per atom below the crystal.", "The electrons with a U may settle in several states, and this is the lowest that a search found in this cell.", "A U works against bonds between atoms of Mo or W, and favours moments in their place. In this crystal, atoms of Mo or W have moments, and their polyhedra share edges or faces. Not all such neighbours really bond. But if these do, their moments, their couplings and the gap may be false, and a form with shorter bonds may be more stable.", "The gap in r²SCAN+U+rVV10 may be too narrow, but a U on Mo or W can also open a gap in a crystal that is really a metal."]}, "run_times": {"this_property": ["Our DFT code, r²SCAN+U+rVV10 single point with density of states (20 atoms, 108 k-points, 864-point k-mesh for the density of states, spin-polarised): 4.2 min on 16 vCPUs (AMD EPYC)."]}}